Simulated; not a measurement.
{"formula": "Ag2PtF6", "space_group": "R-3", "property": "lattice thermal conductivity", "of": {"temperature_K": 300}, "method": {"name": "the phonons' Boltzmann equation with three-phonon, four-phonon and isotope scattering, and wave-like tunnelling between branches, on forces from r²SCAN+rVV10", "program": "The DFT code, phono3py 4.13 and FourPhonon 1.3, with our own scripts for the force constants", "known_error": "In our tests near 300 K, some in PBEsol, crystals that were too anharmonic for this method or had imaginary modes came out at 0.3 to 4 times the measured value."}, "notes": ["The crystal is taken as perfectly ordered, and any mixing of its elements on one kind of site, as in a solid solution, would usually lower the conductivity, and greatly if their masses differ widely.", "Wavevectors q are in the reciprocal axes of the conventional cell.", "The values leave out spin–orbit coupling.", "The remaining notes are on the crystal's structure and ground state.", "r²SCAN+rVV10 puts Cu's and Ag's filled d levels too high, so such a compound's gap is typically 1 to 2 eV too narrow, and can close."], "caution": "Some of these results are doubtful; see the notes after them.", "structure": {"cell": {"a": 6.052, "c": 11.534}, "sites": [["Ag", "6c", 0, 0, 0.2899], ["Pt", "3a", 0, 0, 0], ["F", "18f", 0.0412, 0.2926, 0.0879]], "relaxed_in": "r²SCAN+rVV10", "starting_structure": "a calculated one, made by putting other elements into a structure from the Materials Project or the Crystallography Open Database and relaxing it with the learned potential PET-OMat"}, "values": {"conductivity_W_per_m_K": null}, "ground_state": {"method": "r²SCAN+rVV10", "program": "dft", "energy_above_hull_meV_per_atom": 0, "magnetic_order": "none"}, "notes_on_the_results": {"notes": ["The conductivity isn't settled, since at 300 K the calculated widths of its phonons are on average 8.4% of their frequencies, and we trust this perturbation theory only up to 8%. The fitted force constants give no imaginary phonon.", "Much of the heat would pass by tunnelling between modes, which this method overestimates in a crystal of weakly bound layers, chains or molecules. The solution itself came to 1.00 W/(m K), as a mean over directions. That and the figures below may be far off, and count as no values. In our tests, crystals that were too anharmonic mostly came out at 0.4 to 0.9 times their measured conductivities, but CuI at 4 times. The force constants were fitted to the forces in 158 randomly displaced supercells, with Born charges found by perturbation theory with r²SCAN.", "By direction, the solution came to 1.15 W/(m K) in the plane of a and b, and 0.70 along c. The lowest isn't settled, since much of it is tunnelling between modes, which this method overestimates across weakly bound layers or chains.", "The heat capacity is 2.62 MJ/(m³ K). In displacements as large as classical thermal motion's, the cubic forces are 19% of the harmonic ones. The strongest bonds set that figure, which says little of a loosely held atom. Over all the modes, most of which carry little heat, the phonons' widths are on average 8.4% of their frequencies. Four-phonon collisions make 20% of the scattering of those that carry the heat.", "Half of the heat is carried by phonons below 26 cm⁻¹, and nine tenths below 100, in a spectrum that reaches 601 and whose widest gap runs from 309 to 544. Half is carried by free paths of over 7.5 nm, in modes that hold 0.98% of the heat capacity. Half is carried by phonons that are faster than 1.6 km/s, and half by those that live longer than 4.0 ps. These medians follow whichever modes still carry the heat, so more scattering can raise them.", "By frequency, in steps of 25 cm⁻¹ from zero, the shares of the heat are 48, 31, 8, 3, 3, 1, 0, 0, 1 and 1%, with 5% above 250. By branch, counted from the lowest at each wavevector, the first 6 carry 32, 31, 19, 3, 3 and 1%, and the other 21 together 11%.", "These are the 8 modes with the largest shares of the heat on this mesh of 1,215 wavevectors, each with its number of equivalent wavevectors, its frequency, speed and lifetime, and their joint share: branch 3 at q = (1/9, 0, 0), ×6, 23 cm⁻¹, 3.1 km/s, 10 ps, 4.4%; branch 1 at q = (1/9, 0, 0), ×6, 4 cm⁻¹, 1.6 km/s, 36 ps, 4.0%; branch 2 at q = (0, 1/9, 1/5), ×6, 13 cm⁻¹, 2.3 km/s, 18 ps, 3.4%; branch 1 at q = (1/9, 0, 1/5), ×6, 9 cm⁻¹, 2.2 km/s, 18 ps, 3.4%; branch 2 at q = (1/9, 0, 0), ×6, 12 cm⁻¹, 1.7 km/s, 24 ps, 3.1%; branch 2 at q = (1/9, 0, 1/5), ×6, 10 cm⁻¹, 1.6 km/s, 25 ps, 2.4%; branch 3 at q = (0, 1/9, 1/5), ×6, 27 cm⁻¹, 3.0 km/s, 6.5 ps, 2.2%; branch 1 at q = (0, 1/9, 1/5), ×6, 11 cm⁻¹, 1.6 km/s, 22 ps, 1.9%. The modes nearest Γ also stand for the longer waves that the mesh misses, so their shares, and those of the lowest frequencies, depend on the mesh. The four-phonon rates are sampled at random, so the lifetime and share of a mode that is scattered mostly that way can be far off.", "It would be 28% higher without four-phonon scattering, the same with one isotope of each element, and 1% lower by relaxation times, which treat every collision as resisting the flow. Tunnelling between modes gives 28% of it, or 0.28 W/(m K), which is left out of the shares of the heat above. Our own correction for the longest sound waves, which phono3py's mesh samples poorly, gives 9% of the conductivity. In grains of 100 nm, whose walls scatter every phonon, it is 0.90 W/(m K), or 90% as much. That includes 0.28 W/(m K) of tunnelling, which was calculated again with the walls' scattering added to the modes' widths. Of the heat in those grains, tunnelling aside, half is carried below 28 cm⁻¹ and nine tenths below 111, and the lowest three branches carry 79%. Tunnelling isn't calculated again for the mean values without four-phonon scattering and with one isotope of each element, but is held at 0.28 W/(m K).", "By the fitted force constants, the lowest optical mode at Γ is 53 cm⁻¹, moving the atoms mostly along c, with 98% of its kinetic energy on Ag; and the lowest mode of the waves that double the cell, at q = (1/2, 0, 1/2), is 21 cm⁻¹, with 45% of its kinetic energy on Ag, 36% on Pt and 19% on F. Under 40 cm⁻¹ the fit can be off by tens of cm⁻¹, and can hide a weak instability. A mode can be low because its atoms are heavy, so these shares needn't show which atom is held most loosely.", "At 300 K its phonons are strongly damped. Heat then also shifts their frequencies, which is left out, and can change the value by a third or more.", "A separate calculation of its harmonic spectrum, by frozen waves, found no imaginary mode at its own wavevectors.", "The remaining notes are on the crystal's structure and ground state.", "The crystal's relaxation moved far from the starting structure."]}, "run_times": {"this_property": ["Drawing of randomly displaced supercells: 2 s on 4 vCPUs (AMD EPYC).", "r²SCAN+rVV10 single point, 44 runs: from 6 s (36 atoms, 12 k-points) to 14 s (45 atoms, 12 k-points) on 16 vCPUs (AMD EPYC), summing to 6.5 min.", "r²SCAN+rVV10 single point, 118 runs: from 8 s (27 atoms, 2×2×2 k-mesh) to 25 s (45 atoms, 6 k-points) on 4 vCPUs (AMD EPYC), summing to 30 min.", "r²SCAN DFPT permittivity and Born charges with their ground state (9 atoms, 162 k-points, further k-points of its own for the field's response): 11 s on 16 vCPUs (AMD EPYC).", "phono3py and FourPhonon, phonon Boltzmann transport with three-phonon scattering and randomly sampled four-phonon processes, after a fit of force constants to given forces (9 atoms, 1,215 three-phonon q-points): 5.0 min on 16 vCPUs (AMD EPYC).", "Together these used 5.1 vCPU-hours."]}}